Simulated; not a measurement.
{"property": "capture of carriers at a defect's level", "host": "α-Al₂O₃", "formula": "Al2O3", "space_group": "R-3c", "defect": "F on a site of O next to La on a site of Al", "symbol": "F_O–La_Al", "level": "(+3/+2)", "series": ["Capture at the levels of F_O–La_Al in α-Al₂O₃", "Capture at the (+3/+2) level of F_O in α-Al₂O₃, alone and with a neighbouring defect", "Capture at the (+3/+2) level of La_Al in α-Al₂O₃, alone and with a neighbouring defect"], "method": "Every value is calculated by DFT, and not measured, in our plane-wave PAW DFT code. Each is under its method's name: the screened hybrid HSE06; DD-r²SCAN, which is r²SCAN with a share of 1/ε∞ = 0.322 of unscreened exact exchange; the middle-range hybrid HISS; or plain r²SCAN, whose gap is too narrow. The cell has 190 sites, on r²SCAN's lattice, with one mean-value k-point and smooth cutoffs centred on 510 eV (HSE06 and HISS) and 570 eV (DD-r²SCAN and r²SCAN). Each charge's start came from a search of many sites, shapes and spins in r²SCAN and HSE06, on an earlier build. HSE06 relaxed those starts. To find two states that a downhill path joins, one charge's structure is then given the other charge and relaxed. Each method relaxed both states at those spins, and followed each along the line through the minima, with closed shells kept unpolarised. Lower electronic states were searched for at both minima's structures, and not at the other points. The points take a looser SCF tolerance than the default, which moved a test's energy by under 0.2 meV. Where the carrier leaves its orbital on the defect, the difference of the two curves is extended as a straight line. Levels have Kumagai and Oba's correction (Phys. Rev. B 89, 195205), and count from that method's own band edges. The ions beyond the cell are added, as a second vibration that a point charge displaces, to the relaxation energies, Huang–Rhys factors, light, barriers and cross-sections. Cross-sections follow Alkauskas, Yan and Van de Walle (Phys. Rev. B 90, 075202), on each method's anharmonic curves. All take HSE06's electron–phonon coupling with the bands within 26 meV of the edge, uncorrected for the cell's charge, and a point charge's Sommerfeld factor at HSE06's harmonic mean mass. That analysis is by our own code. There is no spin–orbit coupling, dispersion term, vibrational entropy or narrowing of the gap by vibrations.", "lab_check": {"result": "This kind missed most of the marks that were set before it was compared with measurements. Only its levels passed. The figures are HSE06's, mostly for Si, Ge and GaN, and no gate oxide or silicon nitride was checked.", "levels": "Passed in HSE06 and DD-r²SCAN, and missed in the other two. 55 of 57 were found, and missed by 0.13 eV on average (10% of the gap), and by up to 0.67. DD-r²SCAN's missed by 0.13, HISS's by 0.18 and r²SCAN's by 0.28. Differences within a host missed by 0.14 eV, which is 90% of their mean size, though those over 0.2 eV had the right sign in 93% of pairs. The only three in oxides (Ga₂O₃ and ZnO) were all about 0.4 eV too shallow (34 to 71% of their depth). HSE06's gaps of GaN and AlN are 8% too narrow, and the other hybrids' 5 to 16% too wide. Oxides' gaps may be further off.", "relaxation_energies": "Missed. 20 were too large by 0.17 eV on average (53% of the measured mean), as an offset and not a factor, and the other hybrids' were larger still. In GaN about 0.07 eV of that comes from how the measured ones are defined. Changes within a host were good to 28%, and those over 0.1 eV had the right sign in 96% of pairs. Ten phonon energies were 37% too low, largely as they leave out the ions beyond the cell.", "light": "Missed. All 16 energies were too low, by 0.45 eV on average (17%; DD-r²SCAN's missed by 12% and HISS's by 11%) and by up to 1.3 in ZnO, though changes over 0.2 eV within a host all had the right sign. Ten widths in GaN were within 11% on average, but their order was unreliable.", "cross_sections": "Missed badly. 30 of 44 got a value. The 16 that release under three times their relaxation energy were off by a median factor of 10, and by up to 10⁵. The other 14 were off by a median factor of about 6,000, and by up to 10¹⁰ or more, nearly all too low, as were all 7 at attractive centres.", "barriers": "Missed. The cross-sections' own had a value for only 11, which missed by 0.02 eV on average, or as much as their size. Of the 16 classical barriers on the curves, 8 were under 0.1 eV, and the rest were 0.12 to 2.3 eV. So a high barrier or a small cross-section here doesn't show that the real capture is slow."}, "known_error": "A random sample, of 69 levels of 25 defects, was repeated in HSE06 in a cell about twice as large, at one k-point. In gaps over 2 eV the levels moved by 0.3% of the gap on average, the relaxation energies by 1.5% of their mean and the barriers by 5% of theirs. In narrower gaps those were 1.3%, 7% and 27%, the last mostly in a few cases. Cross-sections typically moved under twofold, but at worst by over 10⁵ (in Ge). By the later, fuller set of those repeats, about one in nine distances between the minima, and one in seven Huang–Rhys factors, moved by 10% or more. Searching 26 crossings in all coordinates changed their barriers by about 20% of their mean, and lowered 5 by over 0.1 eV. In a small cell, VASP's HSE06 repeated 172 sums of the two relaxation energies to 0.3% of their mean in the wider gaps, and to 0.5% in the narrower. In one more it ended in another electronic state, and was 55% higher. A barrier that rests on an extended curve is rough. Searching 61 defects again, with three times the random moves, found a lower state at 7 of their 183 stable charges (4%).", "definitions": "Q is the mass-weighted distance along the straight line from the higher charge's minimum (x = 0) to the lower's (x = 1). A charge's relaxation energy is its energy at the other's structure above its own minimum. Its phonon energy is from the cell's curvature along Q about that minimum, and its Huang–Rhys factor counts the phonons in its relaxation. A barrier on the curves is the least classical energy at which the two states meet, with the carrier at its band's edge. Tunnelling or a crossing off the line can make a real activation energy far lower, and a repulsive centre's field adds to it. Marcus's is (released − λ)²/4λ, for the mean relaxation energy λ, where the two are within twofold. A capture is inverted if it releases more than the final charge's relaxation energy. Light's energies are vertical ones, between the level and that band's edge. They're given where they lie in the gap and both charges keep the carrier on the defect, and don't show that it glows. A width is at half height, for a Gaussian. It takes one vibration along the line for all those in the cell, and so is narrower than they would give wherever soft and stiff ones both take part. A cross-section is for direct capture by many phonons alone, into one final structure, and is the coefficient over √(3kT/m), with the density-of-states mass. It leaves out capture through excited or hydrogen-like states, other vibrations, Auger capture and light, so a real one can be far larger. The carrier is taken to be in its band, though many oxides trap holes by themselves. A host's atom between the sites, with an empty site beside it, has sometimes just swung aside by about 1 Å, with its bonds whole. A small v is a vacancy.", "notes_with_values_in_HSE06_unless_they_name_another_method": ["Some of these results are doubtful; see the notes after them."], "band_gap_eV": {"HSE06": 8.11, "DD-r²SCAN": 10.15, "HISS": 9.45, "r²SCAN": 7.15}, "level_above_valence_band_eV": {"HSE06": 0.05, "DD-r²SCAN": 1.07, "HISS": 0.52, "r²SCAN": -0.53}, "distance_between_the_minima_u½Å": {"HSE06": 1.89, "DD-r²SCAN": 2.26, "HISS": 2.23, "r²SCAN": 1.24}, "longest_move_of_an_atom_Å": {"HSE06": 0.19, "DD-r²SCAN": 0.22, "HISS": 0.21, "r²SCAN": 0.11}, "part_of_each_relaxation_energy_from_ions_beyond_the_cell_eV": 0.39, "states": [{"charge": 3, "net_spin_μB": 2, "structure_in_HSE06": "One F lies on a 4-fold site of O, with 3 Al at 1.93 to 2.17 Å and 1 La at 2.57 Å. One La lies 0.59 Å from a 6-fold site of Al, with 9 O at 2.14 to 2.99 Å and 1 F at 2.57 Å. Those two atoms are 2.57 Å apart.", "relaxation_is_a_rough_one_from_an_extended_curve_in": "r²SCAN", "relaxation_energy_eV": {"HSE06": 1.0, "DD-r²SCAN": 1.44, "HISS": 1.4, "r²SCAN": 0.54}, "phonon_energy_meV": {"HSE06": 47, "DD-r²SCAN": 47, "HISS": 47, "r²SCAN": 30}, "Huang_Rhys_factor": {"HSE06": 17.0, "DD-r²SCAN": 26.0, "HISS": 25.0, "r²SCAN": 8.5}}, {"charge": 2, "net_spin_μB": 1, "structure_in_HSE06": "One F lies on a 4-fold site of O, with 3 Al at 1.93 to 2.17 Å and 1 La at 2.59 Å. One La lies 0.60 Å from a 6-fold site of Al, with 10 O at 2.13 to 3.02 Å and 1 F at 2.59 Å. Those two atoms are 2.59 Å apart.", "relaxation_energy_eV": {"HSE06": 1.57, "DD-r²SCAN": 1.96, "HISS": 1.96, "r²SCAN": 0.75}, "phonon_energy_meV": {"HSE06": 58, "DD-r²SCAN": 55, "HISS": 55, "r²SCAN": 50}, "Huang_Rhys_factor": {"HSE06": 24.0, "DD-r²SCAN": 32.0, "HISS": 32.0, "r²SCAN": 11.0}}], "electron_capture": {"reaction": "F_O–La_Al(+3) + e⁻ → F_O–La_Al(+2)", "centre": "attractive", "energy_released_eV": {"HSE06": 8.07, "DD-r²SCAN": 9.08, "HISS": 8.92, "r²SCAN": 7.68}, "barrier_rests_on_an_extended_curve_in": "HSE06, DD-r²SCAN, HISS and r²SCAN", "barrier_on_the_curves_eV": {"HSE06": "over 2.5", "DD-r²SCAN": "over 2.5", "HISS": "over 2.5", "r²SCAN": "over 2.5"}, "Marcus's_barrier_eV": {"HSE06": "over 2.5", "DD-r²SCAN": "over 2.5", "HISS": "over 2.5", "r²SCAN": "over 2.5"}, "emitted_light_eV": {"HSE06": 6.49, "DD-r²SCAN": 7.12, "HISS": 6.97, "r²SCAN": 6.94}, "its_width_at_0_K_eV": {"DD-r²SCAN": 0.81, "HISS": 0.81, "r²SCAN": 0.58}, "doubts_on_the_cross_section": "In HSE06 the capture releases over three times its relaxation energy, where one vibration gives far too little, and other routes usually take over. The coupling was taken at a minimum beyond the stretch over which the curves follow one orbital, so it may be another orbital's. An attractive centre often captures much faster through its hydrogen-like states.", "direct_multiphonon_cross_section_at_300_K_cm²": {"HSE06": "under 1e-24", "DD-r²SCAN": "under 1e-24", "HISS": "under 1e-24", "r²SCAN": "under 1e-24"}, "in_HSE06": {"coupling_eV_per_u½Å": 0.002, "coupling_taken_at": "F_O–La_Al(+2)", "Sommerfeld_factor_at_300_K": 30.0}}, "hole_capture": {"reaction": "F_O–La_Al(+2) + h⁺ → F_O–La_Al(+3)", "centre": "repulsive", "energy_released_eV": {"HSE06": 0.05, "DD-r²SCAN": 1.07, "HISS": 0.52, "r²SCAN": -0.53}, "barrier_rests_on_an_extended_curve_in": "DD-r²SCAN", "barrier_on_the_curves_eV": {"DD-r²SCAN": 0.05}, "Marcus's_barrier_eV": {"HSE06": 0.3, "DD-r²SCAN": 0.06, "HISS": 0.2, "r²SCAN": 0.54}, "absorbed_light_that_frees_the_carrier_eV": {"HSE06": 1.62, "DD-r²SCAN": 3.03, "HISS": 2.48, "r²SCAN": 0.21}, "doubts_on_the_cross_section": "The coupling was taken at a minimum beyond the stretch over which the curves follow one orbital, so it may be another orbital's. A point charge overstates the repulsion of so heavy or weakly screened a carrier.", "direct_multiphonon_cross_section_at_300_K_cm²": {"HSE06": "under 1e-24", "DD-r²SCAN": 2.1e-20, "HISS": 8.8e-23, "r²SCAN": "under 1e-24"}, "in_HSE06": {"coupling_eV_per_u½Å": 0.035, "coupling_taken_at": "F_O–La_Al(+3)", "Sommerfeld_factor_at_300_K": 5.9e-06}}, "agreement_between_methods": {"the_level_lies": {"in the gap's lower half": "HSE06, DD-r²SCAN and HISS", "outside the gap": "r²SCAN"}, "the_lower_barrier_on_the_curves_is": {"the hole's": "HSE06, DD-r²SCAN, HISS and r²SCAN"}, "the_electron's_capture_is": {"inverted": "HSE06, DD-r²SCAN, HISS and r²SCAN"}, "the_hole's_capture_is": {"not inverted": "HSE06, DD-r²SCAN, HISS and r²SCAN"}, "range_of_λ_among_the_hybrids_as_percent_of_its_mean": 27}, "atoms_in_HSE06": {"orbital_that_takes_the_carrier": "By Löwdin's projections at x = 0.5 and one k-point, which can make like atoms differ, it has 38% on O7 (mostly p), 31% on O3 (mostly p) and 6% on La1 (mostly d), and 12% on the half of the atoms that is furthest from the defect.", "bonds_and_near_distances_that_change_most_Å_from_+3_to_+2": ["Al5–O7 2.218 → 1.972", "O3–O7 2.11 → 2.32", "O7–Al7 1.962 → 1.813", "Al5–O5 1.820 → 1.926", "Al6–O9 1.887 → 1.977", "O3–La1 2.221 → 2.131", "Al4–O3 1.885 → 1.810"], "columns": "atom | place at x = 0, in Å from the defect's middle | move to x = 1, in Å | moments at x = 0 and 1, in μB | Bader charges likewise", "nearest_atoms": ["F1 | 0.84 0.03 0.97 | 0.00 0.01 0.00 | 0.00 0.00 | -0.92 -0.93", "La1 | -0.84 -0.03 -0.97 | -0.03 0.05 -0.01 | 0.06 0.04 | 2.15 2.13", "Al1 | 1.69 -1.44 1.89 | -0.01 -0.01 -0.02 | 0.00 0.00 | 2.59 2.59", "Al2 | 1.75 1.54 0.04 | 0.01 0.00 -0.01 | 0.00 0.00 | 2.59 2.59", "O1 | 0.35 1.71 -1.24 | 0.02 0.02 -0.01 | 0.01 0.01 | -1.61 -1.62", "Al3 | -0.87 0.00 2.31 | 0.00 -0.01 -0.01 | 0.00 0.00 | 2.59 2.59", "O2 | -3.01 0.22 -1.28 | -0.04 0.00 0.00 | 0.24 0.30 | -1.44 -1.39", "O3 | 0.17 -1.99 -1.26 | 0.02 0.18 0.04 | 0.31 0.00 | -1.39 -1.62", "O4 | -1.47 -1.31 1.02 | 0.00 0.00 0.00 | 0.00 0.00 | -1.66 -1.67", "O5 | -1.68 -1.27 -3.27 | 0.01 -0.03 0.02 | 0.00 0.00 | -1.70 -1.70", "Al4 | 1.75 -1.45 -2.12 | -0.03 0.02 0.03 | 0.01 0.00 | 2.59 2.59", "Al5 | -0.81 -2.76 -2.67 | 0.09 -0.07 0.14 | 0.01 0.00 | 2.58 2.59", "O6 | 2.46 2.72 -1.22 | 0.01 0.01 0.00 | 0.00 0.00 | -1.72 -1.72", "O7 | -0.01 -4.09 -1.09 | -0.06 -0.03 -0.10 | 0.52 0.00 | -1.25 -1.72", "O8 | -4.75 1.43 -1.05 | 0.01 -0.01 -0.03 | 0.58 0.52 | -1.19 -1.24", "Al6 | 1.71 -4.13 -0.32 | -0.09 -0.01 -0.07 | 0.01 0.00 | 2.59 2.59", "O9 | 3.10 -4.11 0.96 | -0.02 -0.01 -0.01 | 0.00 0.00 | -1.72 -1.72", "Al7 | -0.80 -5.55 -2.12 | 0.02 0.02 0.06 | 0.01 0.00 | 2.59 2.59"]}, "curves_in_HSE06": {"columns": "x | Q in u½Å | the cell's energy in eV above its own minimum, of F_O–La_Al(+3) | of F_O–La_Al(+2). Brackets mark a point that the curve leaves out, as one charge's electrons are changing their state there or before it, and a dash one that wasn't obtained.", "points": ["-1.60 | -3.02 | 2.602 | –", "-1.18 | -2.23 | 1.403 | –", "-0.78 | -1.48 | 0.607 | –", "-0.40 | -0.76 | 0.155 | (1.557)", "0.00 | 0.00 | 0.000 | (1.177)", "0.25 | 0.47 | 0.056 | 0.736", "0.50 | 0.95 | 0.211 | 0.338", "0.75 | 1.42 | 0.420 | 0.087", "1.00 | 1.89 | (0.600) | 0.000", "1.32 | 2.49 | (0.823) | 0.150", "1.63 | 3.09 | (1.288) | 0.613", "1.95 | 3.68 | – | 1.415", "2.27 | 4.28 | – | 2.618"]}, "host_crystal": {"primitive_cell_Å": ["-4.7596 0.0000 0.0000", "2.3798 -4.1219 0.0000", "-2.3798 1.3740 4.3321"], "supercell_matrix": [[-2, -3, -1], [0, 2, -1], [3, 0, -1]], "nearest_image_Å": 12.7, "means_over_directions_in_r²SCAN": {"optical_permittivity": 3.1, "static_permittivity": 10.1, "mean_longitudinal_optical_phonon_meV": 108}, "masses_of_one_band_and_valley_in_HSE06": {"electron": {"density_of_states": 0.38, "harmonic_mean": 0.38}, "hole": {"density_of_states": 2.1, "harmonic_mean": 0.9}}}, "notes_on_the_results": {"notes_with_values_in_HSE06_unless_they_name_another_method": ["The search for starts, in HSE06 or r²SCAN, met a state well under its own lowest F_O–La_Al(+3), at this charge or another, in which the host had rearranged further or another defect had formed. That state wasn't taken as a start.", "The search for starts, in HSE06 or r²SCAN, met a state well under its own lowest F_O–La_Al(+2), at this charge or another, in which the host had rearranged further or another defect had formed. That state wasn't taken as a start.", "In the search for starts this pair at +3 lay above its separated parts at every Fermi level, so there it isn't bound, and would last only while they can't move.", "In HSE06, DD-r²SCAN and HISS the carrier changes its orbital on the defect between the minima. The curves keep to one orbital, so barriers beyond that change are less sure.", "In r²SCAN the level lies outside the gap, so one of the two charges would give up its carrier to a band."]}, "run_times": ["HSE06 relaxation and search for lower electronic states in our DFT code, 3 runs (190 atoms): 26 to 32 s each on one H100.", "HSE06 in our DFT code: both charges' relaxations, the points of both curves, and the searches for lower electronic states (190 atoms): 212 s on one H100.", "HSE06 relaxation of the perfect supercell, and band edges in the primitive cell, in our DFT code (190 atoms): 22 s on one H200.", "HSE06 electron–phonon couplings with the band edges in our DFT code (190 atoms): 153 s on one H100.", "DD-r²SCAN in our DFT code: both charges' relaxations, the points of both curves, and the searches for lower electronic states (190 atoms): 283 s on one H100.", "DD-r²SCAN relaxation of the perfect supercell, and band edges in the primitive cell, in our DFT code (190 atoms): 15 s on one H100.", "HISS in our DFT code: both charges' relaxations, the points of both curves, and the searches for lower electronic states (190 atoms): 239 s on one H100.", "HISS relaxation of the perfect supercell, and band edges in the primitive cell, in our DFT code (190 atoms): 28 s on one H200.", "r²SCAN in our DFT code: both charges' relaxations, the points of both curves, and the searches for lower electronic states (190 atoms): 1,118 s on 32 vCPUs (AMD EPYC 9755).", "r²SCAN relaxation of the perfect supercell, and band edges in the primitive cell, in our DFT code (190 atoms): 20 s on 32 vCPUs (Intel Xeon)."]}